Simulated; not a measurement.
{"formula": "CaNiCN", "space_group": "P4/nmm", "property": "optical response and colour of a metal", "method": {"name": "r²SCAN", "program": "dft", "known_error": "In our tests on 21 metals, its reflectance near 633 nm missed the measured one by 4 percentage points in the median, but by 19 to 28 in copper, TiN and AuAl₂, and in an earlier test by 38 in VN."}, "notes": ["The spectrum is that of independent particles, without local fields or spin–orbit coupling. The free electrons' damping isn't calculated, but taken as 0.1 eV. The transitions between bands are smeared by 0.1 eV, and their lifetimes, which would smooth peaks and dips, are left out.", "A reflectance is a flat surface's at normal incidence, and the colour is that of its mirror reflection in daylight. They and ε are means over polarisations. The film is free-standing and has that mean ε, and the sunlight is AM1.5G. The sphere is far smaller than the wavelength, and a value for a range is a mean over photon energy. The dip is the lowest clear local minimum from 390 to 750 nm, and its place is only rough.", "The lowest plasmon is taken as the first energy at which ε₁ rises through zero with an ε₂ under 2, or under 5 if that zero is sharp. The strongest peak of energy loss can lie far higher. Over 8 eV ε₁ often grazes zero, so the plasmon can be many eV wide, and another zero could have counted. Its energy hasn't been tested against measurement."], "values": {"unscreened_plasma_energy_of_free_electrons_eV": 3.14, "least_unscreened_plasma_energy_over_polarisations_eV": 2.6, "polarisation_of_plasmon_and_onset": "across c", "lowest_plasmon_eV": 14.11, "interband_onset_eV": null, "reflectance_percent": {"450 nm": 34, "550 nm": 34, "633 nm": 32, "650 nm": 34}, "permittivity_at_633_nm": {"ε1": 4.2, "ε2": 5.3}, "dip_in_reflectance": {"wavelength_nm": 610, "reflectance_percent": 31}, "interband_ε2": {"0.5 eV": 18, "0.75 eV": 22, "1 eV": 21, "1.25 eV": 12, "1.5 eV": 8.3, "2 eV": 5.4, "3 eV": 9.1, "5 eV": 3.6}, "colour_CIELAB": {"L*": 64, "a*": -1, "b*": -1, "C*": 1}, "sunlight_absorbed_by_an_opaque_piece_percent": 57, "daylight_through_a_10_nm_film_percent": 47, "width_of_hyperbolic_range_eV": 0.0, "absorption_of_a_small_sphere_in_water_um2_per_um3": {"400 to 700 nm": 20, "700 to 1350 nm": 12}, "mean_interband_ε2_from_800_to_2500_nm": 17}, "structure": {"origin_choice": 2, "cell": {"a": 3.443, "c": 7.416}, "sites": [["Ca", "2c", 0.25, 0.25, 0.3358], ["Ni", "2a", 0.75, 0.25, 0], ["C", "2c", 0.25, 0.25, 0.8399], ["N", "2c", 0.25, 0.25, 0.6613]], "relaxed_in": "r²SCAN", "starting_structure": "a calculated one from the Alexandria database"}, "ground_state": {"method": "r²SCAN", "program": "dft", "energy_above_hull_meV_per_atom": 45, "magnetic_order": "none"}, "notes_on_the_results": {"notes": ["The free electrons' plasma energy is 3.14 eV (3.4 across c and 2.6 along c). The plasmon is given for light polarised across c, where the crystal conducts best. That polarisation's ε₁ first rises through zero at 1.95 eV, but with an ε₂ of 5.5 that is too damped to count as a plasmon. The lowest zero that is sharp, or has little loss, is the plasmon at 14.11 eV. By axis, the lowest plasmons are: none under 8 eV (a zero at 1.95 eV is too damped) across c and 5.67 eV (a zero at 0.45 eV is too damped) along c.", "Up to 8 eV, the mean ε₂ of the transitions between bands has local peaks of 24 at 0.8 eV and 9.6 at 2.8 eV. For light polarised across c, the ε₂ of the transitions between bands is already over 1 at 0.3 eV, the lowest energy that is looked at, so no onset is given. A clear window, in which it stays under 1 just above the plasmon, is looked for only where the plasmon lies under 5 eV.", "Between 0.5 and 5 eV, a small sphere of it in water absorbs with its most prominent peak at 1.89 eV, where its cross-section for each volume is 20 μm² per μm³ and ε is −0.93 + 6.0i for the polarisation that absorbs most. By 5 eV that cross-section has risen further, to 74. The sphere's plasmon needs ε₁ near −3.5 and a small ε₂.", "From 4.37 eV to 5.67 eV, ε₁ is negative for one polarisation and positive for another, and that is the widest of several such stretches. But to count as hyperbolic it has to be larger in size than ε₂ in both, and no such range is 0.05 eV wide. Within that stretch it comes nearest at 5.52 eV, where ε is 2.0 + 2.6i across c and −0.98 + 1.2i along c."]}, "run_times": {"this_property": ["r²SCAN single point with independent-particle optics (8 atoms, 648 k-points, 324-point k-mesh for the optics, 88 bands, k·p interpolation between the k-points): 52 s on 4 vCPUs (Intel Xeon)."]}}